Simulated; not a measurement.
{"material": "amorphous Zn₇₀Sn₃₀ oxide", "nominal_atomic_percent": {"O": 56.52, "Sn": 13.04, "Zn": 30.43}, "how_its_cells_were_made": "The learned potential PET-MAD-S 1.6 cooled 6 melts of about 100 atoms (starting temperature 3100 to 3500 K) at 68 to 670 K/ps, with its pressure corrected to DFT's, to 45% of their starting temperature, and then to 300 K in a few ps. VASP, in r²SCAN+rVV10 without spin, then relaxed each glass's atoms and volume at 0 K. Springs kept the hot anions from pairing. So fast a quench leaves more disorder than a real glass has, and the composition may really crystallise or unmix.", "cell": "Number 3 of 6. One cell's values scatter about the glass's.", "atoms_in_the_cell": {"O": 56, "Sn": 13, "Zn": 30}, "structure": {"method": "A learned potential's quench, last relaxed in r²SCAN+rVV10 by our DFT code.", "cubic_cell_side_angstrom": 10.637, "positions_angstrom": {"O": [[1.74, 8.42, 8.77], [1.99, 3.98, 9.46], [10.3, 6.18, 9.58], [0.38, 4.25, 3.91], [1.23, 9.91, 3.22], [1.96, 6.12, 7.38], [6.69, 0.46, 3.74], [4.82, 4.45, 0.23], [3.25, 5.84, 4.81], [3.01, 8.87, 6.06], [8.24, 4.58, 3.19], [9.97, 5.15, 6.5], [4.55, 6.39, 8.79], [10.32, 9.08, 0.85], [8.2, 7.69, 5.48], [6.65, 4.38, 8.64], [6.62, 10.06, 0.68], [3.86, 8.05, 3.19], [8.08, 3.48, 0.03], [6.7, 8.01, 2.95], [0.06, 4.17, 0.9], [10.59, 1.49, 5.52], [10.47, 1.14, 8.64], [0.44, 1.66, 2.33], [4.2, 0.14, 2.39], [8.66, 2.0, 3.21], [9.06, 9.13, 9.15], [4.97, 1.64, 9.76], [6.44, 8.82, 7.91], [7.36, 2.99, 5.78], [8.21, 10.3, 6.18], [2.53, 1.11, 7.74], [5.55, 8.85, 5.14], [8.99, 0.89, 0.54], [1.27, 7.05, 1.95], [3.14, 2.54, 1.67], [10.4, 8.92, 6.87], [4.33, 3.65, 7.34], [2.85, 0.9, 4.6], [7.4, 6.25, 0.33], [9.4, 6.81, 2.38], [9.15, 9.64, 3.42], [5.66, 5.53, 2.96], [7.38, 1.17, 8.58], [1.97, 0.69, 10.53], [2.92, 5.09, 2.11], [6.27, 2.71, 1.93], [4.97, 2.96, 4.12], [0.66, 7.36, 4.66], [4.25, 9.75, 8.81], [4.43, 7.79, 0.52], [5.84, 5.96, 5.94], [7.99, 6.63, 8.05], [5.23, 0.8, 6.29], [9.64, 3.73, 8.63], [1.5, 3.53, 6.72]], "Sn": [[8.37, 8.52, 7.4], [8.33, 5.18, 9.38], [9.95, 3.36, 2.5], [4.8, 0.9, 4.27], [0.6, 4.85, 8.1], [4.93, 6.93, 4.47], [7.49, 6.27, 2.33], [4.56, 3.9, 2.2], [1.44, 7.89, 6.66], [7.45, 9.28, 4.46], [8.91, 2.01, 9.51], [7.06, 3.05, 3.83], [0.0, 8.39, 2.8]], "Zn": [[1.86, 1.67, 6.06], [1.98, 3.89, 0.82], [6.05, 6.84, 7.66], [5.22, 9.09, 1.82], [0.04, 8.25, 9.66], [9.62, 6.46, 5.24], [7.31, 0.98, 1.73], [0.28, 0.35, 0.8], [3.16, 7.0, 1.68], [4.36, 1.76, 7.86], [1.51, 2.1, 9.06], [6.17, 3.12, 10.16], [3.08, 4.66, 6.26], [10.6, 6.1, 0.89], [3.9, 4.55, 9.03], [10.43, 3.48, 5.63], [5.51, 6.28, 10.52], [2.24, 1.09, 2.73], [2.75, 9.3, 4.19], [10.07, 0.26, 6.95], [3.84, 1.07, 0.55], [10.16, 0.62, 3.84], [3.64, 7.98, 9.33], [8.43, 9.55, 0.26], [7.15, 1.24, 6.66], [1.67, 5.72, 3.67], [4.81, 9.5, 6.89], [6.16, 4.19, 6.77], [2.35, 10.25, 8.93], [6.03, 10.42, 9.4]]}}, "density": {"method": "The volume that VASP's r²SCAN+rVV10 gave after the learned potential's quench.", "known_error": "It was 4% from the measured density (root mean square) in 45 oxide glasses and dense films.", "g_per_cm3": 6.07}, "thermal_conductivity": {"method": "Calculated by the harmonic theory of Allen and Feldman, in r²SCAN+rVV10 without spin, by our plane-wave PAW DFT code. That relaxed the cell's atoms again at its volume, to 0.003 eV/Å, and found its force constants by perturbation theory, at 500 eV and Γ. They were interpolated to 4×4×4 wavevectors, with the long-ranged forces of the Born charges. A mode's diffusivity sums its couplings to the others by the heat flux, and we gave that sum's delta function a Gaussian's standard deviation of 0.97 meV, which is four spacings of the lower half of the modes. The modes have Bose–Einstein statistics, and the structure is frozen at every temperature. Anharmonicity, the long free paths of sound waves, any electrons' heat and a film's interfaces are left out.", "known_error": "It usually reads low, and it failed its check on films. For about 55 bulk oxide glasses at room temperature, it gave a median 0.8 of the measured value, and 0.65 to 1.1 for eight in ten. About a quarter of those were measured as diffusivities, which we multiplied by our own heat capacities. For 19 oxide and nitride films the median was 0.8 too, but that range was 0.5 to 1.6, and it predicted the changes between one laboratory's films no better than assuming none. In–Zn and In–Ga–Zn oxides read 0.45 to 0.75, and no oxide of Hf or Zr could be checked. Other temperatures are nearly unchecked, and the cold values can be much lower still, as Si₃N₄'s was at 100 K.", "at_300_k_w_per_m_k": 0.824, "along_x_y_and_z_at_300_k_w_per_m_k": [0.89, 0.822, 0.76], "by_temperature_w_per_m_k": {"100 K": 0.483, "150 K": 0.624, "200 K": 0.718, "250 K": 0.781, "300 K": 0.824, "400 K": 0.876, "500 K": 0.904, "600 K": 0.92}}, "dielectric_response": {"method": "Perturbation theory in r²SCAN+rVV10 by our DFT code, on a shifted 2×2×2 mesh, with the ions' part from the harmonic modes at Γ. One soft mode can dominate that part in a cell.", "known_error": "These weren't themselves checked against measurements. In 356 oxide cells both constants were a median 2% above those of a method in VASP, whose static constant erred by about 25% against measured oxides. That one was 1.6 to 1.8 times too high for five of nine films with much La or Zr, and only 0.4 to 0.6 of the four highest measured constants, those of Nb₂O₅, SrTa₂O₆, LaLuO₃ and a bismuth borate.", "electronic_dielectric_constant": 4.39, "static_dielectric_constant": 13.7, "mean_born_charges_e": {"O": -2.07, "Sn": 3.95, "Zn": 2.16}}, "notes_on_the_results": {"remarks": ["1 of the 6 melts showed Bragg peaks at first, and ended amorphous only when cooled again, faster."]}, "run_times": ["r²SCAN+rVV10 relaxation, perturbation theory with a field and Allen–Feldman sums in our DFT code (99 atoms): 595 s on 16 vCPUs (AMD EPYC)."]}